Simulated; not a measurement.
{"formula": "Nd3EuO4Cl4", "space_group": "Pmm2", "property": "band gap", "method": {"name": "HSE06, without phonons or spin–orbit coupling", "program": "our DFT code", "known_error": "We have no test on trivalent europium, whose empty 4f level may set the gap, and in our tests on three chalcogenides of divalent europium, whose gaps start from 4f levels, HSE06 was 1 to 1.5 eV narrower than the measured gap."}, "notes": ["Real 4f levels can lie within the gap, and absorb light below it.", "HSE06 with spin–orbit coupling isn't set up here for magnets.", "Spin–orbit coupling, which is left out, splits a partly filled f shell, and may change this gap markedly.", "The remaining notes are on the crystal's structure and ground state.", "Nd is calculated as trivalent, with its 4f electrons held in the core, so their moment and levels are left out. Its PAW file is pslibrary's, regenerated with an added f projector that was set by agreement with VASP.", "r²SCAN puts Eu's filled 4f levels too high, which narrows the gap of a compound of divalent Eu or closes it, and its volume can be 5% too small. It also binds trivalent Eu too weakly, by about 0.6 eV for each Eu atom beyond its usual error, in our test against measurement.", "r²SCAN can choose the wrong magnetic order, or give one to a crystal that really has none."], "caution": "The crystal's structure or ground state is in some doubt; see the notes after the results.", "structure": {"cell": {"a": 4.023, "b": 8.042, "c": 6.829}, "sites": [["Nd", "1a", 0, 0, 0], ["Nd", "2h", 0.5, 0.2509, 0.3514], ["Eu", "1b", 0, 0.5, 0.0074], ["O", "1c", 0.5, 0, 0.1761], ["O", "1d", 0.5, 0.5, 0.1742], ["O", "2g", 0, 0.2534, 0.175], ["Cl", "1a", 0, 0, 0.5452], ["Cl", "1b", 0, 0.5, 0.5481], ["Cl", "2h", 0.5, 0.2494, 0.8051]], "relaxed_in": "r²SCAN", "starting_structure": "a calculated one, made by putting other elements into a structure from the Materials Project or the Crystallography Open Database and relaxing it with the learned potential PET-OMat"}, "values": {"band_gap_eV": 2.86, "gap_type": "direct", "valence_top_at": "Γ", "conduction_bottom_at": "Γ", "least_direct_gap_eV": 2.86, "band_gap_with_spin_orbit_eV": null}, "ground_state": {"method": "r²SCAN", "program": "our DFT code", "energy_above_hull_meV_per_atom": 3, "band_gap_eV": 0.39, "magnetic_order_without_the_4f_moments_of_Nd": "ferromagnetic", "kind_of_order_is_decided_in_this_method": false}, "notes_on_the_results": {"notes": ["Both edges belong to the majority spin.", "The remaining notes are on the crystal's structure and ground state.", "Its Eu has a moment of about 6 μB, which marks it as trivalent, or nearly so. The real trivalent ion has no moment in its ground state, since its orbital moment, which is left out here, cancels its spin. r²SCAN also puts its one empty majority-spin 4f level at or just above the Fermi level, which closes any real gap or makes it far too narrow.", "The magnetic order is undecided, since the lowest states are too close to rank with confidence."]}, "run_times": {"this_property": ["Our DFT code, HSE06 single point with band energies (12 atoms, 45 k-points, bands at 7 k-points, spin-polarised): 6.2 min on 16 vCPUs (Intel Xeon)."]}}